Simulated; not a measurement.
{"material": "amorphous Al₈₈Ti₁₂ oxide", "family": "amorphous high-κ oxides", "design": {"base": "Al", "second": "Ti", "second_percent": 12, "third": null, "third_percent": 0, "fourth": null, "fourth_percent": 0, "nitrogen": 0}, "nominal_atomic_percent": {"Al": 34.38, "O": 60.94, "Ti": 4.69}, "method": "One cell of this glass, which learned potentials quenched from the melt and DFT then relaxed. One cell's values scatter about the glass's. Springs kept the hot anions from pairing. So fast a quench leaves more disorder than a real glass has, and the composition may really crystallise or unmix. VASP then calculated the cells in r²SCAN+rVV10 at one k-point, without spin. A cell counts as relaxed if no force is over 0.15 eV/Å. A learned potential proposes how the ions follow a strain or a field, and directions in which it slides are pinned. That can leave one cell's modulus a fifth too high. The moduli are Voigt's averages, an upper bound. Neighbours are counted within 1.32 times the cation's usual distance to its three nearest anions, and their means are over the cations. The mean bond length averages each kind of bond's median. The formation energy is from the elements' crystals and molecules, whose runs had their own cutoff and k-meshes, with no correction. The electrons' responses are plain r²SCAN's. The spectrum is of independent electrons on a finer mesh, with the empty bands raised by HSE06's shift. Tauc's line is fitted where α is 30,000 to 200,000 per cm, and no gap is given where it ends well below the cells' lowest transitions. The index is at 633 nm, from ε∞ in a finite field, with that spectrum's dispersion.", "check_against_measurements": {"summary": "Against measurements on dense films and bulk glasses of oxides and oxynitrides, this method's mean error, and its root-mean-square error in a change, were: density 1% low and 5% (45 cases); Young's modulus 18% low and 21% (29 cases); index 1% high and 3% (34 cases); dielectric constant κ 3% low and 37% (76 cases); Tauc gap 13% low and 23% (31 cases, and 1 with no value). Over amorphous materials of all sorts, they were 1% high and 2% for 50 bond lengths, and 1% high and 13% for 53 coordination numbers. No formation energy or thermal conductivity was compared.", "properties": {"density": {"bar": "met", "least_change_taken_as_resolved": "12%"}, "Young's modulus": {"bar": "missed, with an error in a change of 21% (23% among films), against a bar of 11% and 64% for predicting no change", "least_change_taken_as_resolved": "26%"}, "refractive index": {"bar": "missed, with an error in a change of 4.1% among films, against a bar of 3.5% and 19% for predicting no change", "least_change_taken_as_resolved": "7%"}, "dielectric constant κ": {"bar": "missed, with an error in a change of 37% (45% among films), against a bar of 15% and 90% for predicting no change", "least_change_taken_as_resolved": "57%"}, "Tauc gap": {"bar": "missed, with an error in a change of 23%, against a bar of 9% and 39% for predicting no change", "least_change_taken_as_resolved": "26%"}, "mean bond length": {"bar": "missed, with an error in a change of 2.7% among films, against a bar of 2% and 22% for predicting no change", "least_change_taken_as_resolved": "4%"}, "mean coordination number": {"bar": "missed, with an error in a change of 13% (15% among films), against a bar of 10% and 69% for predicting no change", "least_change_taken_as_resolved": "17%"}}}, "atoms_in_the_cell": {"Al": 34, "O": 61, "Ti": 5}, "density_g_per_cm3": 3.326, "youngs_modulus_gpa": 173.549, "mean_coordination": 4.795, "mean_bond_length_angstrom": 1.831, "formation_energy_ev_per_atom": -3.226, "static_dielectric_constant": 10.181, "refractive_index": 1.785, "tauc_gap_ev": 3.928, "bulk_modulus_gpa": 132.886, "shear_modulus_gpa": 67.669, "electronic_dielectric_constant": 3.11, "hse06_gap_between_levels_at_gamma_ev": 4.452, "failures": [], "structure_from_the_learned_potential": {"cubic_cell_side_angstrom": 10.213, "positions_angstrom": {"Al": [[1.335, 7.331, 2.661], [6.253, 3.674, 5.632], [6.396, 2.796, 8.632], [8.986, 8.269, 7.711], [9.685, 0.697, 6.763], [3.404, 5.598, 0.057], [6.512, 5.578, 0.511], [2.907, 9.324, 3.78], [6.204, 2.123, 1.101], [1.636, 0.993, 9.941], [9.099, 2.195, 1.336], [8.431, 5.636, 8.67], [0.762, 10.155, 2.472], [0.622, 3.809, 0.148], [10.12, 4.603, 3.262], [3.208, 1.99, 2.446], [4.478, 1.074, 5.445], [0.977, 8.529, 5.685], [5.589, 0.033, 2.787], [7.902, 9.162, 5.119], [6.978, 4.21, 2.872], [4.59, 7.072, 2.552], [6.568, 7.123, 6.361], [2.506, 0.696, 7.303], [7.73, 6.796, 3.213], [9.21, 7.648, 0.514], [3.995, 4.826, 3.644], [7.808, 0.319, 9.363], [7.636, 1.669, 4.399], [5.359, 5.065, 7.742], [3.496, 2.947, 9.629], [8.068, 9.706, 1.954], [0.893, 5.852, 7.971], [5.904, 10.11, 7.534]], "O": [[2.862, 1.798, 0.767], [7.651, 7.136, 7.837], [4.956, 1.695, 2.396], [6.392, 3.966, 1.229], [0.23, 2.055, 0.037], [7.21, 10.044, 3.609], [5.998, 1.827, 5.14], [2.772, 8.517, 5.336], [9.428, 8.418, 5.993], [7.82, 2.001, 0.039], [1.082, 0.06, 6.303], [5.633, 4.166, 4.0], [5.187, 2.3, 9.823], [0.837, 8.796, 3.69], [8.966, 9.985, 8.075], [5.346, 8.597, 2.048], [2.475, 1.95, 8.553], [2.206, 0.676, 3.162], [4.381, 6.629, 4.251], [2.309, 4.165, 0.203], [6.338, 6.214, 2.305], [0.672, 7.372, 1.049], [9.414, 0.683, 2.296], [6.608, 9.036, 6.362], [8.088, 6.331, 0.141], [2.967, 8.017, 2.582], [6.436, 5.35, 6.292], [1.745, 9.818, 8.65], [3.578, 8.792, 10.054], [3.79, 5.587, 1.915], [5.165, 6.678, 10.194], [1.535, 6.951, 6.615], [2.283, 6.593, 9.23], [7.691, 2.497, 2.755], [9.987, 3.73, 1.741], [6.886, 4.625, 8.899], [3.355, 4.9, 5.449], [8.575, 9.307, 0.256], [10.122, 7.554, 8.855], [8.435, 5.183, 3.337], [9.31, 5.393, 7.067], [6.935, 1.261, 7.98], [4.27, 0.227, 7.018], [1.237, 9.798, 0.829], [6.579, 0.289, 1.255], [4.459, 10.073, 4.156], [1.357, 4.268, 6.912], [2.942, 1.913, 5.823], [7.338, 7.473, 4.735], [1.006, 5.894, 3.489], [9.724, 2.351, 7.289], [7.988, 3.263, 5.339], [8.685, 0.589, 5.329], [6.273, 9.369, 9.079], [2.928, 3.39, 3.481], [5.448, 3.325, 7.193], [8.592, 8.007, 2.306], [4.192, 4.599, 9.006], [0.355, 3.522, 4.634], [10.094, 4.936, 9.266], [4.739, 6.842, 7.107]], "Ti": [[2.13, 3.536, 5.435], [1.709, 8.338, 9.766], [3.379, 6.802, 5.881], [5.24, 8.552, 0.145], [9.581, 3.779, 6.279]]}}, "structure_relaxed_by_dft": {"cubic_cell_side_angstrom": 10.212, "positions_angstrom": {"Al": [[1.341, 7.326, 2.659], [6.252, 3.671, 5.631], [6.386, 2.8, 8.629], [8.983, 8.269, 7.708], [9.687, 0.698, 6.76], [3.406, 5.598, 0.061], [6.511, 5.575, 0.507], [2.907, 9.319, 3.774], [6.2, 2.121, 1.099], [1.634, 0.997, 9.933], [9.095, 2.198, 1.339], [8.429, 5.636, 8.67], [0.758, 10.155, 2.472], [0.623, 3.81, 0.152], [10.123, 4.602, 3.266], [3.206, 1.988, 2.447], [4.476, 1.074, 5.438], [0.98, 8.527, 5.686], [5.588, 0.028, 2.785], [7.901, 9.162, 5.114], [6.971, 4.218, 2.868], [4.592, 7.068, 2.546], [6.569, 7.121, 6.358], [2.508, 0.702, 7.296], [7.73, 6.792, 3.215], [9.21, 7.647, 0.514], [3.991, 4.827, 3.652], [7.808, 0.322, 9.361], [7.635, 1.668, 4.394], [5.35, 5.069, 7.734], [3.494, 2.948, 9.631], [8.066, 9.7, 1.949], [0.89, 5.861, 7.984], [5.902, 10.11, 7.531]], "O": [[2.858, 1.793, 0.766], [7.651, 7.132, 7.835], [4.953, 1.687, 2.393], [6.388, 3.962, 1.225], [0.228, 2.058, 0.037], [7.209, 10.046, 3.606], [5.999, 1.825, 5.142], [2.773, 8.516, 5.33], [9.427, 8.423, 5.992], [7.816, 1.997, 0.046], [1.084, 0.059, 6.309], [5.629, 4.161, 4.001], [5.182, 2.303, 9.824], [0.844, 8.792, 3.685], [8.965, 9.985, 8.071], [5.36, 8.586, 2.056], [2.476, 1.956, 8.545], [2.208, 0.67, 3.156], [4.38, 6.634, 4.252], [2.309, 4.166, 0.204], [6.342, 6.196, 2.312], [0.672, 7.371, 1.051], [9.41, 0.681, 2.287], [6.613, 9.036, 6.366], [8.086, 6.33, 0.142], [2.972, 8.013, 2.574], [6.434, 5.349, 6.287], [1.762, 9.818, 8.65], [3.577, 8.793, 10.08], [3.791, 5.58, 1.916], [5.163, 6.687, 0.0], [1.533, 6.959, 6.621], [2.283, 6.598, 9.237], [7.689, 2.501, 2.754], [9.99, 3.731, 1.746], [6.882, 4.626, 8.898], [3.351, 4.904, 5.447], [8.57, 9.3, 0.25], [10.117, 7.548, 8.852], [8.438, 5.18, 3.341], [9.306, 5.395, 7.068], [6.928, 1.263, 7.984], [4.268, 0.224, 7.012], [1.232, 9.8, 0.824], [6.573, 0.28, 1.246], [4.46, 10.067, 4.154], [1.362, 4.28, 6.915], [2.939, 1.909, 5.818], [7.336, 7.473, 4.734], [1.024, 5.886, 3.492], [9.74, 2.352, 7.286], [7.991, 3.259, 5.338], [8.683, 0.592, 5.33], [6.275, 9.363, 9.07], [2.925, 3.39, 3.483], [5.44, 3.327, 7.19], [8.587, 8.004, 2.304], [4.193, 4.602, 9.006], [0.357, 3.518, 4.633], [10.089, 4.937, 9.273], [4.738, 6.84, 7.109]], "Ti": [[2.125, 3.537, 5.437], [1.714, 8.349, 9.77], [3.376, 6.803, 5.88], [5.252, 8.563, 0.151], [9.571, 3.78, 6.279]]}}, "run_times": ["melt and quench on the learned potential PET-MAD-S 1.6, 4 runs (100 atoms): 3,130 to 3,321 s each on 4 vCPUs (Intel Xeon).", "r²SCAN+rVV10 relaxation in VASP, 6 runs (97 to 100 atoms): 308 to 1,126 s each on 16 vCPUs (AMD EPYC).", "r²SCAN response to a field in VASP, 4 runs (97 to 100 atoms): 614 to 1,057 s each on 16 vCPUs (AMD EPYC, Intel Xeon).", "r²SCAN+rVV10 force constants in VASP, 4 runs (97 to 100 atoms): 489 to 650 s each on 16 vCPUs (AMD EPYC, Intel Xeon).", "r²SCAN+rVV10 elastic constants in VASP, 6 runs (97 to 100 atoms): 659 to 1,119 s each on 16 vCPUs (AMD EPYC, Intel Xeon).", "HSE06 levels in VASP, 4 runs (97 to 100 atoms): 71 to 108 s each on 16 vCPUs (AMD EPYC, Intel Xeon).", "r²SCAN optical spectrum in VASP, 4 runs (97 to 100 atoms): 251 to 524 s each on 16 vCPUs (AMD EPYC, Intel Xeon).", "melt and quench on the learned potential PET-MAD-S 1.6 (with VASP's single points, to correct its pressure), 2 runs (97 atoms): 5,460 to 5,465 s each on 4 vCPUs (AMD EPYC)."]}